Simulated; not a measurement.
{"formula": "Cs3Ba2USe6", "space_group": "C2/m", "property": "band gap", "method": {"name": "HSE06, without phonons or spin–orbit coupling", "program": "dft", "known_error": "We have no test on such magnets, and in our tests on four magnetic dioxides of actinides HSE06 missed the measured gap by 0.3 eV on average."}, "notes": ["Whether the gap is direct is judged in the zone of the magnetic cell, which is twice as large as the crystal's primitive cell and folds its bands.", "Spin–orbit coupling, which is left out, splits a partly filled f shell, and may change this gap markedly.", "The remaining notes are on the crystal's structure and ground state.", "A partly filled 5f shell has several states in r²SCAN, and a calculation can end in one that is up to 0.1 eV per atom above the lowest, with another gap and another ranking of the magnetic orders.", "The ground state's moments on uranium are the spins alone, without the orbital moments that spin–orbit coupling brings. The real moments on uranium, and their order, may be quite different, or they may vanish.", "r²SCAN puts the filled 5f levels of uranium too high and the empty ones too low, so the real gap may be much wider than r²SCAN's.", "r²SCAN+rVV10 can choose the wrong magnetic order, or give one to a crystal that really has none."], "caution": "The crystal's structure or ground state is in some doubt; see the notes after the results.", "structure": {"cell": {"a": 7.953, "b": 13.705, "c": 8.619, "beta": 107.78}, "sites": [["Cs", "2a", 0, 0, 0], ["Cs", "4g", 0, 0.3231, 0], ["Ba", "4h", 0, 0.1655, 0.5], ["U", "2d", 0, 0.5, 0.5], ["Se", "4i", 0.2798, 0, 0.6985], ["Se", "8j", 0.2088, 0.3554, 0.6934]], "relaxed_in": "r²SCAN+rVV10", "starting_structure": "a calculated one from the Alexandria database"}, "values": {"band_gap_eV": 2.25, "gap_type": "indirect, but nearly direct", "least_direct_gap_eV": 2.28, "band_gap_with_spin_orbit_eV": null}, "ground_state": {"method": "r²SCAN+rVV10", "program": "dft", "energy_above_hull_meV_per_atom": 0, "band_gap_eV": 1.42, "band_gap_with_spin_orbit_eV": 1.2, "magnetic_order": "antiferromagnetic"}, "notes_on_the_results": {"notes": ["HSE06 with spin–orbit coupling isn't set up here for magnets. The change that the coupling makes in r²SCAN+rVV10 would leave a gap of 2.03 eV, but what it does to this partly filled shell there needn't hold in HSE06.", "The remaining notes are on the crystal's structure and ground state.", "The spins lie 7.9 Å or more apart and hardly couple, so they would be paramagnetic at all but the lowest temperatures.", "The ground state's band edges weren't searched for again with spin–orbit coupling, so its gap with that may be too wide."]}, "run_times": {"this_property": ["HSE06 single point with band energies, 2 runs (24 atoms, 8 k-points, bands at 6 k-points, spin-polarised): 21 to 25 min each on 32 vCPUs (Intel Xeon).", "PBEsol+U single point, 2 runs (24 atoms, 4 k-points, spin-polarised): 42 s to 5.6 min each on 4 vCPUs (Intel Xeon).", "PBEsol+U search for the lowest filling of the orbitals (24 atoms, 4 k-points, spin-polarised, light settings): 3.1 min on 4 vCPUs (AMD EPYC).", "Together these used 25 vCPU-hours."]}}